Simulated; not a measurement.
{"formula": "LuNi4As2", "space_group": "P4_2/mnm", "property": "barrier to an atom's migration", "of": {"atom": "Ni", "mechanism": "vacancy", "path": "the easiest that leads in all three directions"}, "method": {"name": "r²SCAN in a supercell, on paths from nudged elastic bands in the learned potential PET-MAD", "program": "The DFT code, with UPET 0.3.1 and ASE 3.30 for the paths", "known_error": "For vacancies in eight pure metals in our tests, plain r²SCAN missed measured barriers by 0.12 eV on average."}, "notes": ["The barrier is the least energy, above the lowest form of one isolated vacancy, at which the hops that were found join into one network in three directions. The energy to make the vacancy, its binding to other defects, and zero-point motion are left out.", "The supercell has 56 atoms and repeats every 10.1 Å, with the crystal's lattice held. The vacancy is neutral, since the crystal is a metal.", "The potential's own figures and the size corrections come from structures that the learned potential PET-MAD relaxed and DFT didn't. The potential was trained on r²SCAN.", "Each energy has its own size correction, for the strain between the defect and its periodic copies, which the potential finds in a cell of 280 atoms.", "The limiting hop is that of DFT's path, and needn't be the one that sets the potential's own barrier.", "The search follows a limited number of forms and hops, and can miss a lower path.", "Fixed settings of the search for hops, unless a run says otherwise: BFGS relaxes the defect's forms to 0.015 eV/Å or for 150 steps, whichever comes first. Each hop is first relaxed halfway along, in up to 5 of the roomiest ways past the atoms in between. Only hops that may bear on a barrier, and a few more, get a band, by one of those ways. Another way gets one only if its middle lies below that band's top, so a lower way can be missed. A band starts with 5 to 9 images between its ends, and has springs of 1 eV/Å² and the improved tangent. FIRE moves it to 0.3 eV/Å or for 25 steps, and then, with its top image climbing and looser limits for the others, to 0.04 eV/Å or for 80 steps. A band that passes a resting place is split there. A top image that hasn't settled is then moved on its own, by BFGS. A hop is given up if its ends relax to other places, if over 0.12 eV/Å is left on its top image, or if an atom jumps over 2.2 Å between images. In a larger cell BFGS relaxes each form and saddle to 0.01 eV/Å or for 110 steps, with a saddle kept from moving along its unstable mode, or along its band if none is found. It counts as lost there if its fastest atom's distance to one of its 4 nearest neighbours changes by over 0.3 Å. Any band still running 120 minutes into the search is stopped, and so is any relaxation at 180 minutes.", "Fixed settings of the denser bands in PET-MAD: up to 12 hops that still have no saddle, and may decide the easiest path or the barrier that was asked for, get such bands from two starts, and keep the lower. Those have 7 to 35 images between their ends, whatever number the run has set, and springs of 5 eV/Å². FIRE moves them whole for up to 250 steps, and only then do their top images climb, by BFGS. They are given up 220 minutes into the search, and in this potential the search's other two limits on time are 180 minutes longer than usual.", "Fixed settings of DFT's correction of a hop: it takes up to 10 quasi-Newton steps, which start from the potential's force constants and move no atom over 0.2 Å. They end once the next is predicted to change the energy by under 0.02 eV, or 0.06 after the last that is allowed, and that change is added. A saddle whose first forces reach 0.15 eV/Å (rms) is also tested by a step off it, if any step is left."], "caution": "Some of these results are doubtful; see the notes after them.", "values": {"barrier_in_all_three_directions_eV": 1.1, "hops_calculated_in_DFT": [{"between": "two Ni sites", "length_Å": 2.59, "direction": "along ⟨110⟩", "saddle_above_the_lowest_form_eV": 1.04}, {"between": "two Ni sites", "length_Å": 2.59, "saddle_above_the_lowest_form_eV": 1.1}], "neighbours_of_the_moving_atom": {"at_the_limiting_saddle": "2 As at 2.22 to 2.33 Å and 2 Ni at 2.34 to 2.44 Å", "nearest_other_atom_there": "Ni at 2.75 Å", "nearest_As_there_had_they_not_moved": "2.03 to 2.38 Å", "nearest_As_when_it_is_on_its_lattice_site": "3 at 2.36 Å"}, "size_correction_in_the_barrier_eV": -0.02, "by_the_learned_potential_alone": {"barrier_in_all_three_directions_eV": 1.12, "energies_along_the_limiting_hop_without_size_correction_eV": [0.0, 0.21, 0.71, 1.03, 0.8, 0.3, 0.0], "limiting_hop_bows_by_Å": 0.2}}, "structure": {"cell": {"a": 7.136, "c": 3.721}, "sites": [["Lu", "2a", 0, 0, 0], ["Ni", "8i", 0.1549, 0.588, 0], ["As", "4f", 0.2821, 0.2821, 0]], "relaxed_in": "r²SCAN", "starting_structure": "a calculated one from the Materials Project"}, "ground_state": {"method": "r²SCAN", "program": "dft", "energy_above_hull_meV_per_atom": 0, "magnetic_order": "none"}, "notes_on_the_results": {"notes": ["For the vacancy, DFT's energy is that of a structure which the potential relaxed and DFT didn't, since DFT's forces on it were already small. Only hops between Ni's own sites were tried, though in an alloy a path through another element's may be lower.", "On the potential's vacancy and saddle, r²SCAN found forces of 0.06 eV/Å (rms). Relaxing the saddle in r²SCAN moved atoms by up to 0.04 Å. That took 1 step for the saddle.", "Of 4 candidate hops, the potential has a finished band for 3. With no correction for the cell's size, it has the limiting hop's top at 1.03 eV. The lowest hop that this calculation left to the potential is one of 2.54 Å in the ab plane, with its top at 0.86 eV. Those with no finished band include one of 3.72 Å along c, whose roughly relaxed middle lies at 2.50 eV.", "The easiest path, which crosses the crystal along ⟨110⟩, or along a like direction in a separate row, takes 1.04 eV, by a calculation that rests partly on structures which only the potential relaxed.", "In the supercell the potential has 1.03 eV for the saddle that limits its own easiest path, and on the same structures, with no atom moved, a second potential, PET-OMat, has 1.14 eV."]}, "run_times": {"this_property": ["The learned potential PET-MAD, relaxations and nudged elastic bands for a vacancy's hops, then single points of the smaller cell in PET-OMat (55 atoms, at least 3 paths, minima and saddles relaxed again with 279 atoms): 2.2 min on 16 vCPUs (AMD EPYC).", "The learned potential PET-MAD, finite-difference Hessian to precondition DFT's steps, 3 runs (55 atoms): 51 to 66 s each on 4 vCPUs (AMD EPYC), summing to 3.0 min.", "r²SCAN single point, 5 runs (55 atoms, 75 k-points): 49 s to 2.6 min each on 16 vCPUs, summing to 9.2 min.", "Together these used 3.2 vCPU-hours."]}}